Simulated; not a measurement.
{"formula": "Na4Ga3Si3O12Cl", "space_group": "P-43n", "property": "electronic permittivity and Born charges", "method": {"name": "HSE06 perturbation theory, with the ions held, on the structure from r²SCAN", "program": "dft", "known_error": "In our tests of HSE06 on 19 crystals without moments, the electronic permittivity was typically 2% from the measured one, and at worst 35% too low."}, "notes": ["The indices and the reflectance, at normal incidence, hold well below the gap and above the vibrations, and the polarisability is by Clausius and Mossotti's relation.", "Tensors have x along a and y in the plane of a and b, and a Born tensor is that of the atom at its site's listed position, with a row for each direction of the field.", "The structure's stability wasn't tested in HSE06.", "The remaining notes are on the crystal's structure and ground state.", "The gap in r²SCAN is typically 20 to 30% too narrow, by our tests."], "values": {"electronic_permittivity": 2.28, "refractive_index": 1.51, "principal_refractive_indices": [1.509, 1.509, 1.509], "birefringence": 0.0, "reflectance_below_the_gap": 0.041, "electronic_polarisability_Å3_per_formula_unit": 25.5, "electronic_permittivity_tensor": [[2.28, 0, 0], [0, 2.28, 0], [0, 0, 2.28]], "born_charges_e": [{"site": "Na", "mean": 1.05, "tensor": [[1.05, -0.01, -0.01], [-0.01, 1.05, -0.01], [-0.01, -0.01, 1.05]]}, {"site": "Ga", "mean": 2.72, "tensor": [[3.03, 0, 0], [0, 2.57, 0.22], [0, -0.22, 2.57]]}, {"site": "Si", "mean": 3.06, "tensor": [[3.33, 0, 0], [0, 2.92, -0.43], [0, 0.43, 2.92]]}, {"site": "O", "mean": -1.71, "tensor": [[-1.3, 0.06, 0.04], [0.22, -1.92, -0.71], [0.06, -0.77, -1.91]]}, {"site": "Cl", "mean": -1.0}]}, "structure": {"cell": {"a": 8.942}, "sites": [["Na", "8e", 0.1731, 0.1731, 0.1731], ["Ga", "6c", 0.25, 0.5, 0], ["Si", "6d", 0.25, 0, 0.5], ["O", "24i", 0.0738, 0.3663, 0.6507], ["Cl", "2a", 0, 0, 0]], "relaxed_in": "r²SCAN", "starting_structure": "a calculated one from the Materials Project"}, "ground_state": {"method": "r²SCAN", "program": "dft", "energy_above_hull_meV_per_atom": 0, "magnetic_order": "none"}, "run_times": {"this_property": ["HSE06 single point (46 atoms, 4 k-points): 30 s on 16 vCPUs (Intel Xeon).", "HSE06 DFPT permittivity and Born charges with their ground state (46 atoms, 4 k-points, further k-points of its own for the field's response): 75 s on 32 vCPUs (Intel Xeon).", "Together these used 48 vCPU-minutes."]}}